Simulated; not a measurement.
{"formula": "CoAuSe2", "space_group": "P6_3/mmc", "property": "Bader charges", "method": {"name": "r²SCAN, with Bader's analysis of the density", "program": "our DFT code", "known_error": "In our tests on over 100 crystals, our DFT code's and VASP's mean charges of an element differed by 0.01 e in the median, and by about 0.3 e at most, in perchlorates, where our DFT code's match a calculation with all the electrons."}, "notes": ["A Bader charge is not an oxidation state: in a salt it's usually smaller, and in an alloy it also counts how the atoms share the space.", "Our own script averages the atoms' charges, and gives any maximum of the density on a bond between two like atoms of a non-metal or metalloid to those atoms.", "Electrons between the atoms, as in an electride, count as an atom's unless the density has a maximum there.", "The values leave out spin–orbit coupling."], "caution": "The crystal's structure or ground state is in some doubt; see the notes after the results.", "values": {"mean_charges_e": {"Co": 0.61, "Au": 0.04, "Se": -0.33}, "mean_basin_volumes_Å3": {"Co": 10.2, "Au": 26.6, "Se": 21.0}}, "structure": {"cell": {"a": 3.537, "c": 14.554}, "sites": [["Co", "2a", 0, 0, 0], ["Au", "2c", "1/3", "2/3", 0.25], ["Se", "4f", "1/3", "2/3", 0.0829]], "relaxed_in": "r²SCAN", "starting_structure": "a calculated one from the Alexandria database"}, "ground_state": {"method": "r²SCAN", "program": "our DFT code", "energy_above_hull_meV_per_atom": 0, "magnetic_order": "none"}, "notes_on_the_results": {"notes": ["The remaining notes are on the crystal's structure and ground state.", "The ground state's bands, in r²SCAN, touch or overlap only slightly, and that functional can close a real gap.", "Spin–orbit coupling takes the ground state's density of states at the Fermi level from 0.06 to 0.10 per eV per atom."]}, "run_times": {"this_property": ["Our DFT code, r²SCAN single point with Bader charges (8 atoms, 784 k-points): 34 s on 4 vCPUs (Intel Xeon)."]}}